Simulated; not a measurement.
{"material": "Co(0001) on ScPO₄(100) (zircon structure)", "family": "metal films on oxides and halides", "design": {"metal": "Co(0001)", "substrate": "ScPO4(100)"}, "interface": "Co(0001) on ScPO₄(100) (zircon structure)", "metal_structure": "hcp", "model": "A clean film on a clean face, at 0 K. It is strained to a common cell with at least six of its atoms to a layer, and never to a smaller one or a multiple of that, even where the two lattices match, so it usually meets the face at many different sites. The work of adhesion is the work to part them, or twice the metal's surface energy if that is less. The contact angle follows from it by the Young–Dupré equation.", "method": "r²SCAN+rVV10 with PAW at 450 eV, in the DFT code. The learned potential PET-MAD searched for the face's reconstruction and the film's placing, and DFT relaxed the lowest that it found, with the ceramic's lower half held and the film's outer layers rigid. There is no dipole correction. Each material's crystal and surface energy, and an insulator's band edges, were calculated once beforehand, and aren't among this design's timed runs.", "check_against_measurements": {"summary": "The work of adhesion was compared with published wetting, mostly read at second hand (Harding 1970, Ogino 1973, Li 1992, Gladkikh 2015, and others). Nearly all is of liquid drops, whose works were divided by 0.78, the median ratio of the liquids' measured tensions to the calculated surface energies. On 46 pairs, changes were 0.73 J/m² off, against 0.84 for predicting none, but changes of substrate alone were no better than predicting none, and Fe, Co and Ni on silica came out about 1 J/m² too low. So the least change is supported only for a change of metal. A single contact angle, fitted to all pairs, does better, at 0.60. Pairs that reacted in the laboratory were left out, though some are allowed here, such as Ti on MgO. The angle was not scored, and the height and the barrier are unchecked. Three pairs that were found later, on Y₂O₃ and BaTiO₃, were missed by 0.4 to 0.6 J/m², and leave those figures nearly as they are. Only 16 of the listed crystals were compared, so the rest are unchecked, as are films of Sb, Bi and compounds.", "properties": {"work of adhesion": {"bar": "missed, with an error in a change of 0.73 J/m² where at most 0.45 was allowed, and 73% of signs right where 80% were needed", "least_change_taken_as_resolved": "0.8 J/m²"}}, "failed": {"a work of adhesion's change between two substrates": "an error in a change of 0.68 J/m², against a bar of 0.45 and 0.60 for predicting no change"}}, "warnings": ["The pair was screened for reactions by a potential with no spin, which can miss this metal's."], "work_of_adhesion_J_per_m2": 0.77, "work_to_part_J_per_m2": 0.77, "work_to_part_before_sides_relax_J_per_m2": 0.96, "work_to_part_by_PET_MAD_J_per_m2": 0.73, "given_back_as_sides_relax_J_per_m2": {"film": 0.03, "ceramic": 0.15}, "contact_angle_degrees": 134, "metal_surface_energy_J_per_m2": 2.55, "ceramic_surface_energy_mean_of_both_faces_J_per_m2": 0.94, "first_layer_above_highest_ceramic_atom_angstrom": 2.02, "first_layer_to_nearest_ceramic_atom": {"Co–O": {"least_angstrom": 2.02, "mean_angstrom": 2.77, "film_atoms": 14, "film_atoms_near_the_least": 4, "near_means_within_angstrom": 0.35}, "Co–Sc": {"least_angstrom": 3.31, "mean_angstrom": 3.66, "film_atoms": 14, "film_atoms_near_the_least": 8, "near_means_within_angstrom": 0.35}, "Co–P": {"least_angstrom": 3.21, "mean_angstrom": 3.67, "film_atoms": 14, "film_atoms_near_the_least": 5, "near_means_within_angstrom": 0.35}}, "in_the_top_angstrom_of_a_cell_of_the_bare_face": "2 O", "area_angstrom2": 76.0, "film_principal_strains": [0.0253, 0.0068], "angle_as_laid_between_film_shortest_in_plane_bond_and_face_shortest_repeat_degrees": 10.7, "k_mesh": [4, 2, 1], "electron_barrier_with_HSE06_edges_eV": 2.18, "ceramic_HSE06_gap_on_its_mesh_eV": 6.75, "barrier_range_over_the_middle_atoms_eV": 0.16, "barrier_definition": "The bulk's HSE06 conduction edge, lined up on the electrostatic potential at the slab's middle atoms, less the slab's r²SCAN+rVV10 Fermi level. The range is the span of those atoms' line-ups. That span is between single sites of a thin, relaxed slab, and isn't the mean's error. In 173 test designs the innermost atoms alone moved the mean by at most about 0.25 eV.", "bulk_HSE06_and_r2SCAN_edges_seconds_on_16_CPUs": 99, "crystals": ["ScPO₄ is indexed in I41/amd, with a = 6.565 Å, c = 5.790 Å, as DFT relaxed it. It started from the Crystallography Open Database's entry 9001949, which PET-MAD relaxed first."], "structure_relaxed_by_PET_MAD": {"cell_angstrom": [[0.0, 6.565, 0.0], [-11.579, 0.0, 0.0], [0.0, 0.0, 27.669]], "elements": ["O", "O", "O", "O", "Sc", "Sc", "Sc", "Sc", "P", "P", "O", "O", "P", "P", "O", "O", "O", "O", "O", "O", "O", "O", "O", "O", "O", "O", "O", "O", "Sc", "Sc", "Sc", "Sc", "P", "P", "P", "P", "O", "O", "O", "O", "O", "O", "O", "O", "O", "O", "O", "O", "O", "O", "O", "O", "Sc", "Sc", "Sc", "Sc", "P", "P", "P", "P", "O", "O", "O", "O", "O", "O", "O", "O", "O", "O", "O", "O", "Co", "Co", "Co", "Co", "Co", "Co", "Co", "Co", "Co", "Co", "Co", "Co", "Co", "Co", "Co", "Co", "Co", "Co", "Co", "Co", "Co", "Co", "Co", "Co", "Co", "Co", "Co", "Co", "Co", "Co", "Co", "Co", "Co", "Co", "Co", "Co", "Co", "Co", "Co", "Co", "Co", "Co", "Co", "Co", "Co", "Co", "Co", "Co", "Co", "Co", "Co", "Co", "Co", "Co", "Co", "Co"], "positions_angstrom": [[-1.841, 0.001, 5.501], [-7.631, 0.001, 5.501], [-2.501, 3.282, 5.5], [-8.291, 3.282, 5.5], [-4.249, 3.284, 6.745], [-10.039, 3.284, 6.745], [-5.882, 0.0, 6.744], [-0.093, 0.0, 6.744], [-2.889, 0.0, 6.591], [-8.678, 0.0, 6.591], [-3.914, 5.397, 6.571], [-9.703, 5.397, 6.571], [-1.454, 3.283, 6.59], [-7.244, 3.283, 6.59], [-3.911, 1.169, 6.576], [-9.701, 1.169, 6.576], [-0.43, 2.115, 6.573], [-6.219, 2.115, 6.573], [-0.43, 4.452, 6.573], [-6.22, 4.452, 6.573], [-1.984, 6.563, 7.872], [-7.774, 6.563, 7.872], [-2.358, 3.284, 7.872], [-8.148, 3.284, 7.872], [-5.323, 6.564, 8.785], [-11.112, 6.564, 8.785], [-4.81, 3.283, 8.785], [-10.6, 3.283, 8.785], [-1.448, 0.0, 9.972], [-7.237, 0.0, 9.972], [-2.895, 3.282, 9.972], [-8.685, 3.282, 9.972], [-5.79, 3.282, 9.972], [-0.0, 3.282, 9.972], [-4.342, 0.0, 9.972], [-10.132, 0.0, 9.972], [-0.975, 4.47, 9.972], [-6.765, 4.47, 9.972], [-3.367, 5.378, 9.972], [-9.157, 5.378, 9.972], [-0.975, 2.095, 9.972], [-6.765, 2.095, 9.972], [-3.367, 1.187, 9.972], [-9.157, 1.187, 9.972], [-4.819, 3.275, 11.175], [-10.617, 3.289, 11.183], [-5.307, -0.007, 11.182], [-11.102, 0.008, 11.176], [-2.401, 3.271, 12.088], [-8.204, 3.271, 12.103], [-1.946, 6.573, 12.082], [-7.722, 6.571, 12.113], [-4.317, 3.276, 13.273], [-10.113, 3.284, 13.294], [-5.808, 6.556, 13.29], [-0.026, 6.568, 13.27], [-2.906, 6.579, 13.274], [-8.723, 6.542, 13.272], [-1.438, 3.262, 13.279], [-7.2, 3.296, 13.26], [-3.919, 1.168, 13.291], [-9.667, 1.186, 13.316], [-0.424, 2.108, 13.293], [-6.252, 2.09, 13.302], [-3.851, 5.373, 13.331], [-9.724, 5.378, 13.235], [-0.495, 4.47, 13.338], [-6.203, 4.463, 13.23], [-1.88, 6.657, 14.416], [-7.773, 6.457, 14.477], [-2.46, 3.186, 14.428], [-8.154, 3.376, 14.461], [-6.653, 7.924, 16.406], [-5.852, 5.603, 16.392], [-5.076, 9.805, 16.375], [-9.28, 8.394, 16.408], [-8.347, 6.099, 16.314], [-7.606, 10.224, 16.303], [-11.626, 8.886, 16.361], [-10.859, 6.518, 16.377], [-10.085, 10.742, 16.393], [-14.17, 9.389, 16.309], [-13.36, 6.938, 16.302], [-12.427, 11.216, 16.4], [-15.892, 7.451, 16.366], [-15.094, 5.113, 16.393], [-7.85, 8.87, 18.249], [-7.016, 6.51, 18.255], [-6.223, 10.711, 18.224], [-10.334, 9.322, 18.254], [-9.48, 6.973, 18.241], [-8.644, 4.659, 18.22], [-12.813, 9.784, 18.238], [-11.999, 7.437, 18.219], [-11.153, 5.108, 18.26], [-15.284, 10.254, 18.238], [-14.435, 7.936, 18.204], [-13.638, 5.58, 18.237], [-5.361, 8.385, 18.252], [-16.109, 6.044, 18.251], [-6.736, 7.926, 20.165], [-5.908, 5.581, 20.165], [-5.081, 9.802, 20.165], [-9.217, 8.395, 20.165], [-8.39, 6.05, 20.165], [-7.563, 10.271, 20.165], [-11.698, 8.864, 20.165], [-10.871, 6.519, 20.165], [-10.044, 10.74, 20.165], [-14.179, 9.333, 20.165], [-13.352, 6.988, 20.165], [-12.525, 11.209, 20.165], [-15.834, 7.457, 20.165], [-15.006, 5.112, 20.165], [-7.838, 8.864, 22.169], [-7.011, 6.519, 22.169], [-6.184, 10.74, 22.169], [-10.32, 9.333, 22.169], [-9.493, 6.988, 22.169], [-8.666, 4.644, 22.169], [-12.801, 9.802, 22.169], [-11.974, 7.457, 22.169], [-11.147, 5.112, 22.169], [-15.282, 10.271, 22.169], [-14.455, 7.926, 22.169], [-13.628, 5.582, 22.169], [-5.357, 8.395, 22.169], [-16.109, 6.05, 22.169]]}, "structure_relaxed_by_DFT": {"cell_angstrom": [[0.0, 6.565, 0.0], [-11.579, 0.0, 0.0], [0.0, 0.0, 27.669]], "elements": ["O", "O", "O", "O", "Sc", "Sc", "Sc", "Sc", "P", "P", "O", "O", "P", "P", "O", "O", "O", "O", "O", "O", "O", "O", "O", "O", "O", "O", "O", "O", "Sc", "Sc", "Sc", "Sc", "P", "P", "P", "P", "O", "O", "O", "O", "O", "O", "O", "O", "O", "O", "O", "O", "O", "O", "O", "O", "Sc", "Sc", "Sc", "Sc", "P", "P", "P", "P", "O", "O", "O", "O", "O", "O", "O", "O", "O", "O", "O", "O", "Co", "Co", "Co", "Co", "Co", "Co", "Co", "Co", "Co", "Co", "Co", "Co", "Co", "Co", "Co", "Co", "Co", "Co", "Co", "Co", "Co", "Co", "Co", "Co", "Co", "Co", "Co", "Co", "Co", "Co", "Co", "Co", "Co", "Co", "Co", "Co", "Co", "Co", "Co", "Co", "Co", "Co", "Co", "Co", "Co", "Co", "Co", "Co", "Co", "Co", "Co", "Co", "Co", "Co", "Co", "Co"], "positions_angstrom": [[-1.841, 0.001, 5.501], [-7.631, 0.001, 5.501], [-2.501, 3.282, 5.5], [-8.291, 3.282, 5.5], [-4.249, 3.284, 6.745], [-10.039, 3.284, 6.745], [-5.882, 0.0, 6.744], [-0.093, 0.0, 6.744], [-2.889, 0.0, 6.591], [-8.678, 0.0, 6.591], [-3.914, 5.397, 6.571], [-9.703, 5.397, 6.571], [-1.454, 3.283, 6.59], [-7.244, 3.283, 6.59], [-3.911, 1.169, 6.576], [-9.701, 1.169, 6.576], [-0.43, 2.115, 6.573], [-6.219, 2.115, 6.573], [-0.43, 4.452, 6.573], [-6.22, 4.452, 6.573], [-1.984, 6.563, 7.872], [-7.774, 6.563, 7.872], [-2.358, 3.284, 7.872], [-8.148, 3.284, 7.872], [-5.323, 6.564, 8.785], [-11.112, 6.564, 8.785], [-4.81, 3.283, 8.785], [-10.6, 3.283, 8.785], [-1.448, 0.0, 9.972], [-7.237, 0.0, 9.972], [-2.895, 3.282, 9.972], [-8.685, 3.282, 9.972], [-5.79, 3.282, 9.972], [-0.0, 3.282, 9.972], [-4.342, 0.0, 9.972], [-10.132, 0.0, 9.972], [-0.975, 4.47, 9.972], [-6.765, 4.47, 9.972], [-3.367, 5.378, 9.972], [-9.157, 5.378, 9.972], [-0.975, 2.095, 9.972], [-6.765, 2.095, 9.972], [-3.367, 1.187, 9.972], [-9.157, 1.187, 9.972], [-4.811, 3.276, 11.159], [-10.604, 3.282, 11.162], [-5.321, -0.006, 11.161], [-11.11, 0.003, 11.161], [-2.399, 3.253, 12.05], [-8.194, 3.267, 12.058], [-1.949, 6.554, 12.043], [-7.724, 6.562, 12.075], [-4.308, 3.254, 13.256], [-10.099, 3.269, 13.26], [-5.824, 6.544, 13.254], [-0.039, 6.547, 13.264], [-2.911, 6.548, 13.245], [-8.705, 6.542, 13.265], [-1.439, 3.246, 13.254], [-7.218, 3.275, 13.251], [-3.919, 1.147, 13.264], [-9.674, 1.17, 13.294], [-0.431, 2.083, 13.271], [-6.245, 2.083, 13.273], [-3.877, 5.353, 13.277], [-9.701, 5.369, 13.237], [-0.476, 4.444, 13.286], [-6.223, 4.449, 13.247], [-1.898, 6.582, 14.388], [-7.728, 6.494, 14.451], [-2.454, 3.2, 14.4], [-8.207, 3.303, 14.418], [-6.834, 7.751, 16.481], [-5.998, 5.379, 16.501], [-5.222, 9.632, 16.5], [-9.365, 8.246, 16.508], [-8.496, 5.926, 16.421], [-7.712, 10.104, 16.409], [-11.77, 8.7, 16.481], [-10.949, 6.358, 16.505], [-10.183, 10.62, 16.495], [-14.297, 9.226, 16.378], [-13.458, 6.816, 16.398], [-12.599, 11.06, 16.522], [-15.971, 7.327, 16.465], [-15.168, 4.971, 16.504], [-7.947, 8.714, 18.369], [-7.132, 6.354, 18.372], [-6.32, 10.567, 18.39], [-10.435, 9.172, 18.4], [-9.595, 6.82, 18.396], [-8.764, 4.488, 18.362], [-12.933, 9.63, 18.364], [-12.11, 7.291, 18.376], [-11.268, 4.948, 18.412], [-15.388, 10.094, 18.378], [-14.555, 7.77, 18.337], [-13.749, 5.437, 18.375], [-5.473, 8.222, 18.397], [-16.228, 5.89, 18.4], [-6.841, 7.764, 20.42], [-6.014, 5.419, 20.42], [-5.187, 9.639, 20.42], [-9.322, 8.232, 20.42], [-8.495, 5.888, 20.42], [-7.668, 10.108, 20.42], [-11.804, 8.701, 20.42], [-10.976, 6.357, 20.42], [-10.149, 10.577, 20.42], [-14.285, 9.17, 20.42], [-13.458, 6.826, 20.42], [-12.631, 11.046, 20.42], [-15.939, 7.295, 20.42], [-15.112, 4.95, 20.42], [-7.944, 8.702, 22.423], [-7.117, 6.357, 22.423], [-6.29, 10.577, 22.423], [-10.425, 9.17, 22.423], [-9.598, 6.826, 22.423], [-8.771, 4.481, 22.423], [-12.906, 9.639, 22.423], [-12.079, 7.295, 22.423], [-11.252, 4.95, 22.423], [-15.388, 10.108, 22.423], [-14.561, 7.764, 22.423], [-13.734, 5.419, 22.423], [-5.462, 8.232, 22.423], [-16.215, 5.888, 22.423]]}, "run_times": ["search of a film's placings with PET-MAD (128 atoms): 364 s on 16 vCPUs (AMD EPYC).", "r²SCAN+rVV10 relaxation of a slab (128 atoms): 1,101 s on 60 vCPUs (AMD EPYC).", "r²SCAN+rVV10 relaxation of a slab, 4 runs (56 to 72 atoms): 41 to 421 s each on 16 vCPUs (AMD EPYC, Intel Xeon).", "r²SCAN+rVV10 levels of a slab (128 atoms): 103 s on 60 vCPUs (AMD EPYC)."]}